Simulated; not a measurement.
{"step": "MoO(OH)Cl2* → MoO2Cl2* + H*", "face": "hexagonal MoSi₂(10-11)", "about": "Part of a network of reactions for the thermal atomic layer deposition of MoSi2 on itself. The slab was cut from the crystal at rev-vdW-DF2's lattice (a = 4.612, c = 6.600 Å), and is 6.8 Å thick, with its lowest 45% of atoms held and Si outermost. In rev-vdW-DF2 it had the lowest surface energy, by only 0.7%, of 24 endings of 6 low-index faces that aren't polar, each in its smallest cell, at chemical potentials midway between those of the film's equilibria with its two neighbouring solids. In rev-vdW-DF2's tests of this slab with Cl, CO and an adatom, a finer k-mesh than the energies' moved an energy of adsorption by up to 0.02 eV (1.5%), a wider cell (where the site was the same) by 0.02 eV (1.3%), and more held layers by 0.03 eV (2.0%), where the percentages are of those energies' mean size. The solid MoSi2 of a cycle's reactions is the usual form, against which this one's static energy is +0.028 eV an atom in rev-vdW-DF2. The film is taken to be this form of the crystal, though it may grow in another, or be amorphous.", "method": "Plane-wave PAW DFT in our DFT code. rev-vdW-DF2 made the structures and vibrations, from starts that learned potentials proposed, and r²SCAN+rVV10, optB88-vdW and RPBE are single points on those structures. optB88-vdW is close kin to rev-vdW-DF2, so their agreement shows little, and RPBE has no dispersion, so it binds large fragments too weakly. A star marks what is adsorbed. Each fragment is alone in its cell on a clean face, where a film that grows is crowded and rough. Energies are electronic, with no zero-point energy unless they say so. The slab is Mo18Si42, with its lowest 27 atoms held, in a cell of 1.07 nm² by 22.5 Å, with a dipole correction. Its k-mesh is 2×2 shifted for structures and 3×3 for energies, which are extrapolated from a Gaussian smearing of 0.2 eV. Each energy had a search for lower electronic states. rev-vdW-DF2's also tested for a magnet, and the other methods have spin only where it found one. Wavenumbers are with the slab held still, so by the reduced mass the stretch of a bond to one of its atoms is too low, by up to about half where that atom is much the lighter. Reactants and products are each at their lowest found, and apart, from runs that aren't among those timed here. For a metal complex that any cycle doses, a whole silane, H2, O2, O3 and N2O, that is only among the forms in which it lands from the gas. Atoms count as bonded within 1.22 times the sum of their covalent radii plus 0.1 Å, and hollows of different stacking aren't told apart.", "search": "The learned potential PET-MAD began 18 scans and 40 guesses with the bonds half made, and refined the lowest, which it also tried at 24 other places. Another learned potential climbed from 32 copies of the lowest tops. DFT tried 3 of the lowest paths, and a lower one may exist. Moves between sites and conformers are taken to be faster than the step. One calculator jumped between all these structures, which is the likely cause of any warning on its trajectory's energy.", "known_errors": ["Against 15 barriers of small molecules on Ru, Rh, Ir and NiAl, derived from measurements (three are those of functionals that match molecular beams, one of them RPBE), the mean absolute error was 0.41 eV (46% of the mean size) in rev-vdW-DF2, 0.50 (55%) in r²SCAN+rVV10, 0.35 (39%) in optB88-vdW and 0.16 (18%) in RPBE. On average rev-vdW-DF2 put the 7 from the gas 0.56 eV (77%) too low, the 5 splittings on the surface 0.29 eV (31%) too low and the 3 recombinations 0.28 eV (22%) too high. In rev-vdW-DF2, 29 differences between them of over 0.2 eV (0.87 on average) were 58% off, and 86% had the right sign. So rev-vdW-DF2 missed our pass mark (0.2 eV and 25%, with differences under 50% off and 85% right in sign). RPBE met it. Trends between faces are barely tested. No measured case had a halogen, a precursor or a large ligand, or was on Mo or a silicide.", "In all 26 whole reactions that were checked against tabulated enthalpies (of metal halides, carbonyls and RuO₄), all four methods put the way from the gaseous precursor to the film too far uphill, by a mean 1.6 to 1.9 eV a molecule (47% to 57% of the mean size). Their spread doesn't show this error, and how it's shared among the steps is unknown.", "A random 162 steps were searched again on PET-MAD alone, about three times as hard and from another seed. In rev-vdW-DF2 its top was over 0.1 eV lower (about 14% of a typical barrier) in 24, and that much higher in 11. Only 10 of the lower ones were converged saddles that lead to the products, and those were at most 0.5 eV lower.", "As a test of the program alone, VASP made r²SCAN+rVV10 single points on the same structures for 1099 steps of smaller fragments without spin. Its barriers differed from our DFT code's by a mean 0.004 eV (0.6% of their mean size), and by at most 0.03."], "outcome": "The top is a saddle that was converged on DFT's forces, with a negative curvature along its mode. DFT relaxations from its two sides gave the structures before and after it. Those could stop at 0.05 eV/Å, so either may be a shelf and no true minimum.", "top_above_the_reactants_eV": {"rev-vdW-DF2": 0.63, "r²SCAN+rVV10": 0.66, "optB88-vdW": 0.72, "RPBE": 0.72, "range": "0.09 eV, 13% of their mean size (0.09 eV without RPBE)"}, "reaction_energy_eV": {"rev-vdW-DF2": -0.74, "r²SCAN+rVV10": -0.82, "optB88-vdW": -0.73, "RPBE": -0.67, "range": "0.15 eV, 20% of their mean size (0.09 eV without RPBE)", "signs": "agree"}, "rates": {"about": "By transition-state theory, at kT/h over the highest in free energy of the top and the two sides, with no tunnelling, diffusion or count of equivalent paths. Where two fragments meet, a constant is per site, and is to be multiplied by both coverages. The adsorbate's atoms vibrate harmonically on a rigid slab, with imaginary modes and those under 50 cm⁻¹ raised to that, which understates the entropy of what is loosely bound.", "°C": [200, 300, 400], "forward": {"rev-vdW-DF2_zero_point_change_to_the_top_eV": -0.18, "rev-vdW-DF2_prefactor_over_the_top_at_300_°C_per_s": "3.5e+12", "log10_rate_constant_per_s": {"rev-vdW-DF2": [7.6, 8.5, 9.2], "r²SCAN+rVV10": [7.4, 8.3, 9.0], "optB88-vdW": [6.7, 7.8, 8.5], "RPBE": [6.7, 7.8, 8.5], "range": [0.9, 0.7, 0.7], "range_without_RPBE": [0.9, 0.7, 0.7]}}, "backward": {"rev-vdW-DF2_zero_point_change_to_the_top_eV": -0.08, "rev-vdW-DF2_prefactor_over_the_top_at_300_°C_per_s": "1.2e+13", "log10_rate_constant_per_s": {"rev-vdW-DF2": [-0.7, 1.7, 3.5], "r²SCAN+rVV10": [-1.8, 0.8, 2.7], "optB88-vdW": [-1.5, 1.1, 2.9], "RPBE": [-1.0, 1.5, 3.3], "range": [1.1, 0.9, 0.8], "range_without_RPBE": [1.1, 0.9, 0.8]}}}, "in_rev-vdW-DF2": {"apart": {"MoO(OH)Cl2*": "Mo to 2 Mo and 2 Si; Cl to 1 Si; O to 1 Si; O to 1 Mo and 1 Si", "MoO2Cl2*": "Mo to 2 Mo and 3 Si; Cl to 1 Si; O to 1 Mo and 1 Si; O to 1 Si", "H*": "H to 1 Mo and 1 Si"}, "along_the_path": {"before": {"eV_against_the_top_on_the_structures_mesh": -0.62, "parting_O4–H5_Å": 0.98, "bonded": "Mo to 2 Mo and 2 Si; Cl to 1 Si; O to 1 Si; O to 1 Mo and 1 Si"}, "top": {"eV_against_the_top_on_the_structures_mesh": 0.0, "parting_O4–H5_Å": 1.35, "bonded": "Mo to 2 Mo and 3 Si; Cl to 1 Si; O to 1 Si; H to 1 Si; O to 1 Mo and 1 Si"}, "after": {"eV_against_the_top_on_the_structures_mesh": -0.93, "parting_O4–H5_Å": 2.5, "bonded": "Mo to 2 Mo and 3 Si; Cl to 1 Si; O to 1 Si; H to 2 Si; O to 1 Mo and 1 Si"}}, "at_the_top": {"bonds_to_the_slab_Å": {"Mo1–Si(s)": [2.51, 2.85, 3.14], "Mo1–Mo(s)": [2.89, 2.89], "Cl3–Si(s)": [2.17], "O4–Si(s)": [1.74], "H5–Si(s)": [1.84], "O6–Si(s)": [1.73], "O6–Mo(s)": [2.17]}, "own_bonds_Å": {"Mo1–Cl2": 2.31, "Mo1–Cl3": 2.69, "Mo1–O4": 2.04, "Mo1–O6": 1.97}, "bader_charge_e": -2.31, "bader_charges_e": {"Mo1": 1.34, "Cl2": -0.49, "Cl3": -0.67, "O4": -1.28, "H5": 0.13, "O6": -1.32}, "work_function_eV": {"clean": 5.07, "with_it": 5.05}, "d_band_centre_of_the_bonded_atoms_when_clean_eV": -0.19, "largest_move_of_a_slab_atom_Å": 0.5, "wavenumbers_cm-1": "1385i 64 75 100 121 144 151 189 263 280 326 354 377 478 524 619 641 1137", "structure_Å": "Mo1 0.00 0.00 0.92; Cl2 0.51 1.46 2.64; Cl3 2.05 -1.42 1.93; O4 -0.86 -1.85 0.93; H5 -0.15 -2.99 0.76; O6 -1.76 0.80 0.53; Mo(s) 0.53 -0.95 -1.75; Mo(s) -0.84 1.85 -1.13; Si(s) 1.61 1.30 -0.51; Si(s) -1.68 -2.20 -0.56; Si(s) 2.43 -1.02 -0.17; Si(s) -0.45 -4.66 0.05; Si(s) -3.38 0.36 0.10"}}, "run_times": ["a search for a fragment's poses with the learned potential PET-MAD (66 atoms): 493 s on 16 vCPUs (AMD EPYC).", "a search for a step's saddles with the learned potential PET-MAD (66 atoms): 954 s on 16 vCPUs (Intel Xeon).", "rev-vdW-DF2 search for a saddle and its ends in our DFT code, with the learned potential PET-MAD choosing the steps, 2 runs (66 atoms): 274 to 1,214 s each on 16 vCPUs (AMD EPYC, Intel Xeon).", "rev-vdW-DF2 relaxation of a slab in our DFT code (60 atoms): 35 s on 16 vCPUs (Intel Xeon).", "rev-vdW-DF2 single point on a slab in our DFT code, with a search for lower electronic states, 3 runs (60 to 66 atoms): 17 to 260 s each on 16 vCPUs (AMD EPYC, Intel Xeon).", "r²SCAN+rVV10 single point on a slab in our DFT code, with a search for lower electronic states, 2 runs (60 to 66 atoms): 61 to 85 s each on 16 vCPUs (AMD EPYC).", "optB88-vdW single point on a slab in our DFT code, with a search for lower electronic states, 2 runs (60 to 66 atoms): 33 to 101 s each on 16 vCPUs (AMD EPYC, Intel Xeon).", "RPBE single point on a slab in our DFT code, with a search for lower electronic states, 2 runs (60 to 66 atoms): 27 to 34 s each on 16 vCPUs (AMD EPYC, Intel Xeon).", "searches for saddles and their ends with a learned potential, and not DFT (66 atoms): 19 s on one shared H100.", "rev-vdW-DF2 force constants of an adsorbate by finite differences in our DFT code (66 atoms): 434 s on 16 vCPUs (AMD EPYC)."]}